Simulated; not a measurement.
{"property": "adsorption energy", "adsorbate": "Zr(NEtMe)4", "adsorbate_name": "tetrakis(ethylmethylamido)zirconium", "adsorbate_formula": "C12H32N4Zr", "surface": "TiN(111), with a full layer of O in the places of the next N, and H on one O in three", "series": ["Adsorption of compounds of Zr on TiN(111), with a full layer of O in the places of the next N, and H on one O in three, changing the ligands", "Adsorption of Zr(NEtMe)4 on the metals, nitrides and oxides that meet in selective deposition, changing the surface", "Adsorption of Zr(NEtMe)4 on TiN(111), changing how the surface is ended"], "definition": "The energy of the slab with one adsorbate, less those of the relaxed clean slab and the free adsorbate, so that a negative one means binding. It has no zero-point, thermal or spin–orbit term.", "method": "Plane-wave PAW DFT, with a dipole correction and Gaussian smearing of 0.2 eV, extrapolated to none. r²SCAN+rVV10 relaxed the slabs at a cutoff of 570 eV with a shifted 2×2 mesh, and their energies are single points with a shifted 3×3 mesh. rev-vdW-DF2 and vdW-DF2 each relaxed the lowest structure and its references again, with no search of its own (so a looser form may be lower in it) and with the slab scaled to its own lattice, at 510 eV (570 for vdW-DF2). The free adsorbate is in a box, at Γ with 0.01 eV of smearing, relaxed from a conformer that the learned potential OrbMol chose. The DFT code's cutoffs are the middle of a smooth edge, and its single points have its search for lower electronic states. The slab's runs have no spin.", "slab": "The slab was cut from the bulk crystal, with 7 atomic layers, of which 4 are Ti. The lowest 3 are held at the bulk's places. A held layer of O covers its back. Its pattern was then repeated in a wider cell. Its cell has 84 Ti, 63 N, 42 O and 7 H, and one adsorbate on one side, which is 0.62 per nm².", "search": "The learned potential PET-MAD with D3 and another learned potential proposed poses from 240 starts and 48 further moves. DFT took a few steps in 18 trials, and went on to relax 6. The search was for the whole molecule, and didn't look for its reactions, whose products may lie much lower. Starts were put in contact, so a barrier may lie between the gas and a structure here.", "known_errors": "This sort of face wasn't checked against measurements. On others r²SCAN+rVV10 mostly bound small adsorbates too strongly, with mean errors of 23% for atoms, radicals and CO on bare metals, 31% for other molecules there and 41% on bare conducting compounds. Against the RPA on its own structures, on Cu, Ru, Mo and TiN, r²SCAN+rVV10 bound molecules more strongly by 0.42 eV on average (44%, in 38 cases), and atoms and radicals by 0.45 eV (12%, in 17). rev-vdW-DF2 did so by 21% and 13%. In 70 random cases, two searches that were at least as thorough as this one differed by over 0.05 eV in five (by up to 1.2 eV, or about 50%), and in a sixth only one of them found a minimum with the molecule whole. So a lower structure is missed in a few per cent or more. In 25 cases, 1.3 to 2 times the area moved the energy by 0.02 eV on average (1%), and 0.19 at most. On ten metallic faces two more held layers moved CO's and O's energies by 0.06 eV on average (2%), and by 0.13 at most.", "notes": ["The full, ordered layer is an idealised ending.", "Relaxed again without the slab, the molecule ended 0.02 eV below its first form in r²SCAN+rVV10, and the energies count from that lower one, which needn't be the lower in the other functionals."], "adsorption_energy_eV": {"r²SCAN+rVV10": -1.15, "rev-vdW-DF2": null, "vdW-DF2": -1.1}, "why_null": {"rev-vdW-DF2": "It didn't keep this form in that functional. It has become C12H33N4Zr (with H from the slab, with no bond to the surface). Within the slab 1 O–H bond opened."}, "agreement": "The 2 functionals agree on the sign. They span 0.05 eV, or 4% of r²SCAN+rVV10's value.", "lower_product_from_another_start": {"about": "So in r²SCAN+rVV10 the whole adsorbate is at best metastable. The barrier to this wasn't calculated and may be high, and other products may lie lower.", "binding": "It has become C12H35N4Zr (with H3 from the slab, bonded to the surface's O). Within the slab 3 O–H bonds opened.", "energy_from_the_same_zero_eV": {"r²SCAN+rVV10": -3.36, "rev-vdW-DF2": -3.02, "vdW-DF2": -2.74}}, "log10_of_the_desorption_rate_per_s": {"about": "Only an estimate, which takes the binding energy for the barrier. Its prefactor of 1e16 per second is assumed, and could be off by two or three powers of ten. Each 0.1 eV of error in the energy is about another, and r²SCAN+rVV10 mostly binds too strongly, so the true rate is probably higher, and may lie outside the range. A reaction may come first.", "150 °C": {"r²SCAN+rVV10": 2, "range_over_the_functionals": [2, 3]}, "300 °C": {"r²SCAN+rVV10": 6, "range_over_the_functionals": [6, 6]}}, "in_r²SCAN+rVV10": {"geometry": {"about": "A bond here is a distance within 0.4 Å of the sum of two covalent radii, or 0.3 Å with H.", "binding": "No atom of it is within bonding distance of the surface, and it has no ordinary hydrogen bond.", "pair_that_comes_nearest_to_a_bond_ang": {"adsorbate C to surface H": 2.19}, "height_of_its_lowest_C_over_the_outermost_O_ang": 2.85, "its_most_changed_bonds_free_and_adsorbed_ang": {"Zr–N": [[2.061, 2.081], [2.066, 2.052], [2.067, 2.072], [2.057, 2.058]]}, "largest_move_in_the_slab_but_for_H_ang": {"O": 0.02}, "shortest_distance_to_its_periodic_images_ang": 5.21}, "parts_of_the_energy_eV": {"straining_the_slab": 0.02, "straining_the_adsorbate": 0.12, "between_its_periodic_images_without_the_slab": -0.01, "joining_the_two_in_those_shapes": -1.28}, "rVV10's_term_within_the_whole_eV": -0.83, "bader_charges_e": {"net_on_the_adsorbate's_atoms": 0.05}, "dipole_of_the_free_adsorbate_debye": 0.06, "work_function_clean_and_covered_eV": [3.53, 3.46], "structure": {"about": "In Å, from the slab's nearest atom, with z along the outward normal.", "cell_ang": [[13.688, 0.0, 0.0], [-6.844, 11.855, 0.0], [0.0, 0.0, 34.0]], "adsorbate": ["Zr 1.07 3.83 3.22", "C 3.98 6.27 1.83", "C 2.92 6.01 2.90", "N 1.59 5.67 2.40", "C 0.90 6.81 1.83", "H 4.09 5.41 1.17", "H 3.70 7.13 1.20", "H 4.94 6.48 2.31", "H 2.85 6.90 3.55", "H 3.28 5.19 3.54", "H -0.08 6.53 1.44", "H 0.75 7.60 2.58", "H 1.45 7.26 1.00", "C 4.47 1.95 4.79", "C 3.12 1.58 4.18", "N 2.64 2.50 3.18", "C 3.40 2.47 1.94", "H 4.41 2.94 5.25", "H 5.26 1.98 4.04", "H 4.76 1.23 5.56", "H 3.19 0.56 3.75", "H 2.37 1.52 4.98", "H 4.45 2.78 2.06", "H 2.95 3.13 1.19", "H 3.39 1.45 1.51", "C 1.11 6.27 5.82", "C 0.39 5.00 6.21", "N 0.47 3.97 5.20", "C -0.18 2.75 5.65", "H 0.72 6.67 4.88", "H 2.18 6.08 5.69", "H 0.99 7.03 6.59", "H 0.80 4.62 7.16", "H -0.67 5.23 6.43", "H -0.15 1.97 4.88", "H -1.24 2.92 5.90", "H 0.30 2.34 6.55", "C 0.12 0.56 2.11", "C -0.99 1.59 1.99", "N -0.52 2.93 2.29", "C -1.58 3.91 2.17", "H -0.26 -0.44 1.88", "H 0.52 0.51 3.13", "H 0.97 0.80 1.47", "H -1.81 1.32 2.67", "H -1.41 1.56 0.97", "H -2.47 3.63 2.75", "H -1.87 4.09 1.13", "H -1.25 4.89 2.56"], "nearest_atoms_of_the_slab": ["H 0.00 0.00 0.00", "H 4.86 1.70 0.02", "H 1.06 5.07 0.04", "O 3.88 4.52 -1.06", "O 2.90 7.35 -1.07", "O -1.00 2.83 -1.06", "H 5.80 6.77 0.02", "H -3.94 3.38 0.02", "O 1.93 2.26 -1.06", "O -0.03 7.92 -1.06", "O -1.98 5.65 -1.05", "O -2.96 0.57 -1.06", "O -0.03 0.00 -0.96", "O 4.86 1.70 -0.95", "O 0.97 5.08 -0.93", "O -3.94 3.39 -0.94", "O 5.83 6.78 -0.94", "Ti 1.29 6.85 -2.08", "H 1.93 10.17 0.02", "O 2.91 -0.55 -1.05", "Ti -2.58 2.21 -2.08", "Ti 4.13 6.19 -2.08", "Ti -0.75 4.50 -2.06", "Ti 2.31 3.91 -2.08", "Ti 0.31 1.78 -2.08", "O 1.93 10.17 -0.94", "O 4.86 9.60 -1.06", "Ti 3.15 1.11 -2.08"]}}, "as_the_other_functionals_relaxed_it": {"vdW-DF2": {"lattice_longer_by_percent": 2.5, "binding": "No atom of it is within bonding distance of the surface. It accepts 1 hydrogen bond.", "distance_from_its_C_to_H_ang": 2.38}}, "orbital_levels_from_the_vacuum_eV": {"about": "An empty level within 1.2 eV of the vacuum is left out.", "r²SCAN+rVV10": {"free_adsorbate": {"highest_filled": -4.63}}}, "runs_below": "They are those on the slab with its adsorbate, and any that ran out of memory. The references' had like inputs, and are left out with their warnings. The first steps were stopped after six on purpose, which the DFT code can call a failure.", "run_times": ["run in the DFT code that needed more memory, 3 runs: 260 to 1,299 s each on 8 vCPUs (AMD EPYC, Intel Xeon).", "relaxations with a learned potential, and not DFT (245 atoms): 60 s on one shared H100.", "search for poses with the learned potential PET-MAD-S 1.6.0 and D3 (245 atoms): 6,396 s on 16 vCPUs (AMD EPYC).", "r²SCAN+rVV10 first steps from several poses in the DFT code, 5 runs (245 atoms): 1,601 to 2,082 s each on 16 vCPUs (AMD EPYC, Intel Xeon).", "r²SCAN+rVV10 relaxation, 6 runs (245 atoms): 1,402 to 5,865 s each on 16 vCPUs (AMD EPYC, Intel Xeon).", "r²SCAN+rVV10 single point, 2 runs (245 atoms): 750 to 928 s each on 32 vCPUs (AMD EPYC, Intel Xeon).", "rev-vdW-DF2 relaxation, 2 runs (245 atoms): 2,218 to 3,516 s each on 16 vCPUs (Intel Xeon).", "rev-vdW-DF2 single point, 2 runs (245 atoms): 141 to 196 s each on 32 vCPUs (AMD EPYC).", "vdW-DF2 relaxation, 2 runs (245 atoms): 1,731 to 2,030 s each on 16 vCPUs (Intel Xeon).", "vdW-DF2 single point, 2 runs (245 atoms): 236 to 568 s each on 32 vCPUs (AMD EPYC, Intel Xeon)."]}